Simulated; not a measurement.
{"formula": "Ni6Rh5Pt", "space_group": "Immm", "property": "electric field gradients and quadrupole couplings", "method": {"name": "r²SCAN", "program": "our DFT code", "known_error": "These runs use our DFT code's usual PAW data, as the ground state did."}, "notes": ["The gradients are for atoms at rest. Vzz is the tensor's principal value of largest size. A coupling is the size of eQVzz/h, for the isotope's tabulated quadrupole moment Q (Stone, IAEA, INDC(NDS)-0833, 2021). A site's number counts its element's sites in the structure's order.", "Spin–orbit coupling is left out, which can move the gradients at and beside Pt. In our tests it moved some heavy elements' by next to nothing, and Bi's in Bi₂Se₃ by over half.", "We haven't compared a gradient at Pt with measurement, so the known error doesn't cover it.", "The gradients are those of the magnetic state, whose order, uneven filling of the orbitals or slight distortion can give a site a gradient or an asymmetry that the structure's symmetry forbids. Where it makes a site's atoms differ, the largest is given. An NQR line leaves out the hyperfine field of that order, which would split it.", "The remaining notes are on the crystal's structure and ground state.", "The magnetic orders were compared without spin–orbit coupling, which is strong on Rh, and can change which is lowest.", "r²SCAN can give a metal moments that are too large, or that the real one lacks, and can choose the wrong order."], "caution": "Some of these results are doubtful; see the notes after them.", "structure": {"cell": {"a": 3.723, "b": 7.249, "c": 11.176}, "sites": [["Ni", "4g", 0, 0.2488, 0], ["Ni", "8l", 0, 0.2506, 0.3328], ["Rh", "2b", 0, 0.5, 0.5], ["Rh", "4i", 0, 0, 0.1662], ["Rh", "4j", 0.5, 0, 0.33], ["Pt", "2c", 0.5, 0.5, 0]], "relaxed_in": "r²SCAN", "starting_structure": "a calculated one from the Alexandria database"}, "values": {"sites": {"Ni1": {"Vzz_1e21_V_per_m2": -2.77, "asymmetry": 0.03, "isotope": "61Ni", "quadrupole_coupling_size_MHz": 10.8, "highest_NQR_line_MHz": 5.42}, "Ni2": {"Vzz_1e21_V_per_m2": -2.45, "asymmetry": 0.04, "isotope": "61Ni", "quadrupole_coupling_size_MHz": 9.6, "highest_NQR_line_MHz": 4.8}, "Rh1": {"Vzz_1e21_V_per_m2": 0.88, "asymmetry": 0.73}, "Rh2": {"Vzz_1e21_V_per_m2": 0.44, "asymmetry": 0.47}, "Rh3": {"Vzz_1e21_V_per_m2": 0.74, "asymmetry": 0.86}, "Pt": {"Vzz_1e21_V_per_m2": 2.99, "asymmetry": 0.49, "Vzz_axis": "along b"}}}, "ground_state": {"method": "r²SCAN", "program": "our DFT code", "energy_above_hull_meV_per_atom": 38, "magnetic_order": "ferromagnetic"}, "notes_on_the_results": {"notes": ["At Pt, a coarser mesh of k-points changes the gradient by 6%.", "By Löwdin's projections in our DFT code, Pt's d orbitals hold 9.01 electrons, and dxy + dx²−y² − (dxz + dyz)/2 − dz² is −0.06, with z along the axis of Vzz. These counts move charge from anions to cations, so they compare only between sites with like neighbours, and to about 0.03 electron. A positive imbalance makes Vzz more positive, but uneven p orbitals, which aren't counted, often outweigh it.", "The gradient at Pt is what is left of large parts that cancel.", "The gradient at Ni1 and Ni2 is less sure than the known error says. In our repeats of gradients over 0.3 × 10²¹ V/m² that passed our other checks, our DFT code's and VASP's sizes differed by over a quarter at 17 of 48 sites of Ni, against 4% of the sites of most other elements.", "At Ni1, Ni2, Rh1, Rh2 and Rh3, a coarser mesh of k-points may change the gradient by up to a quarter, or by 0.04 × 10²¹ V/m² where it is small.", "Where the asymmetry is near 1, Vzz's sign and axis say little."]}, "run_times": {"this_property": ["Our DFT code, r²SCAN single point with electric field gradients (12 atoms, 1,152 k-points, spin-polarised): 85 s on 16 vCPUs (Intel Xeon).", "Our DFT code, r²SCAN single point with electric field gradients on a coarser k-mesh as a check (12 atoms, 675 k-points, spin-polarised): 69 s on 16 vCPUs (Intel Xeon).", "Our DFT code, r²SCAN single point (12 atoms, 675 k-points, spin-polarised): 88 s on 16 vCPUs (Intel Xeon).", "Together these used 65 vCPU-minutes."]}}